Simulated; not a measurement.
{"formula": "TlHoTe2", "space_group": "R-3m", "property": "refractive index and optical absorption", "method": {"name": "r²SCAN+rVV10 by independent particles, moved to HSE06's gap, without excitons, local fields, phonons or spin–orbit coupling", "program": "our DFT code"}, "notes": ["If p, d or f levels of Tl and Te form a band edge, spin–orbit coupling mixes them, which can brighten a weak or forbidden transition, though not one that parity forbids. The 4f electrons of Ho are held in the core, so every transition from or to them is missing, and the real crystal can absorb light below these onsets.", "The onsets share the error of HSE06's gap. In our tests on six semiconductors with 4f electrons in the core, HSE06's gap was narrower than the measured one, mostly an edge of absorption, by 0.35 eV on average and by up to 0.6.", "Coordinates of k are in the reciprocal axes of the conventional cell.", "The remaining notes are on the crystal's structure and ground state.", "Ho is calculated as trivalent, with its 4f electrons held in the core, so their moment and levels are left out. Its PAW file is pslibrary's, regenerated with an added f projector that was set by agreement with VASP.", "Without spin–orbit coupling, a narrow gap in r²SCAN+rVV10 of a compound of Sb, Te, Hg or Tl can be too wide as well as too narrow.", "With spin–orbit coupling a gap in r²SCAN+rVV10 is usually too narrow, so it needn't be nearer the real one than the gap without.", "The ground state's values with spin–orbit coupling are our DFT code's without it, plus the changes that VASP finds in r²SCAN, since our DFT code can't add it with our PAW files that hold 4f electrons in the core."], "caution": "Some of these results are doubtful; see the notes after them.", "structure": {"cell": {"a": 4.384, "c": 24.277}, "sites": [["Tl", "3a", 0, 0, 0], ["Ho", "3b", 0, 0, 0.5], ["Te", "6c", 0, 0, 0.238]], "relaxed_in": "r²SCAN+rVV10", "starting_structure": "a calculated one from the Materials Project"}, "values": {"refractive_index_at_long_wavelengths": 2.97, "electronic_permittivity": 8.84, "refractive_index_at_589_nm": 3.4, "refractive_index_at_589_nm_by_polarisation": {"across c": 3.37, "along c": 3.45}, "birefringence_at_long_wavelengths": 0.081, "birefringence_at_589_nm": 0.082, "abbe_number": null, "onset_of_direct_absorption_at_1_per_μm_eV": 2.5, "onset_above_band_gap_eV": 1.54, "onset_of_direct_absorption_at_10_per_μm_eV": 2.99, "direct_absorption_at_589_nm_per_μm": 0.0097, "efficiency_of_an_ideal_solar_cell_0.5_μm_thick_by_direct_absorption_percent": 3.9}, "ground_state": {"method": "r²SCAN+rVV10", "program": "our DFT code", "energy_above_hull_meV_per_atom": 0, "magnetic_order_without_4f_moments": "none"}, "notes_on_the_results": {"notes": ["Every transition is moved up by 0.33 eV, which makes the least direct gap 1.97 eV, as in HSE06. The band gap in HSE06 is 0.96 eV, and without phonons nothing is absorbed between the two.", "The transition across r²SCAN+rVV10's least direct gap, at the zone-boundary point k = (0, 0, 1.5), is forbidden or nearly so: its Kane energy 2|p|²/m is under 0.01 eV. The first transition at that point whose mean Kane energy is 1 eV or more lies 1.00 eV higher.", "Direct absorption that is under 1 per μm, but can still matter in a thick piece, begins at the least direct gap of 1.97 eV.", "The polarisations' onsets lie close together: their spread, from where one reaches 1 per μm to where all do, is 0.03 eV.", "Up to 9 eV, the mean ε₂, smoothed, has peaks of 15 at 3.3 eV, 20 at 4.3 eV and 3.4 at 7.7 eV.", "Light of 589 nm lies above the direct gap, so the index there is the real part of a complex one, which we haven't tested and which can change fast with the wavelength. The mean index rises by 0.5439 from 656 to 486 nm, for an Abbe number of 4.4, which doesn't count, since the crystal absorbs at or near those wavelengths.", "Sunlight (AM1.5G) offers 50.6 mA/cm² above the band gap of 0.96 eV, of which a film 500 nm thick on a mirror, with no reflection at its front, absorbs 6.9 by direct transitions. With only the radiative loss of a perfect absorber with that gap, a film's efficiency would be 3.9%. With so indirect a gap a real film also absorbs with a phonon's help, as silicon does, and could be far more efficient.", "Spin–orbit coupling, which is left out, narrows the least direct gap by an estimated 0.21 eV, and may move the onsets by as much. The absorption at 589 nm could then be much stronger.", "The remaining notes are on the crystal's structure and ground state.", "The ground state's band edges weren't searched for again with spin–orbit coupling, so its gap with that may be too wide."], "on_the_method": {"known_error": "We have no test with 4f electrons held in the core, and in our tests on 54 other crystals with direct gaps over 1.2 eV, it missed the refractive index measured below the gap by 3% on average."}}, "run_times": {"this_property": ["Our DFT code, HSE06 single point with band energies (4 atoms, 108 k-points, bands at 4 k-points): 40 s on 16 vCPUs (AMD EPYC).", "Our DFT code, r²SCAN+rVV10 single point with independent-particle optics, 2 runs (4 atoms, 256 k-points): 12 s (1 k-point for the optics, 14 empty bands) and 3.6 min (29 empty bands) on 4 vCPUs (AMD EPYC).", "Together these used 26 vCPU-minutes."]}}